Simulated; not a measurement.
{"formula": "BaPdAl3", "space_group": "Cmcm", "property": "relaxed structure and formation energy", "method": {"name": "r²SCAN", "program": "dft", "known_error": "On alloys and other crystals with few anions or none in our tests, it missed measured formation enthalpies by 0.05 eV per atom and volumes by 1.5% on average. Its competing phases and elements may have used any of our builds. Put on one zero, their energies agreed within 0.13 meV per atom in nine of ten, but about one magnetic run in fifty ended in another state."}, "notes": ["The hull is built from a list of measured and predicted phases of these elements, in the same method. Most of those were relaxed by a learned potential and then loosely by DFT, which in a few left the potential's cell as it was.", "In our tests the cohesive energies of 22 transition metals missed by 0.4 eV per atom on average, and a compound carries its elements' errors in proportion.", "The states at the Fermi level are averaged over about 0.1 eV.", "A label such as Al1 counts that element's sites, in the structure's order.", "The formation energy is relative to bcc Ba, fcc Pd (ferromagnetic in r²SCAN, unlike the real metal; the moments lower that metal by about 10 meV per Pd atom) and fcc Al.", "Our list of phases has no other structure of this formula, so none was compared."], "values": {"formation_energy_eV_per_atom": -0.502, "energy_above_hull_meV_per_atom": 67, "cohesive_energy_eV_per_atom": 3.88, "band_gap_eV": 0.0, "states_at_fermi_level_per_eV_per_atom": 0.37, "unenhanced_sommerfeld_coefficient_mJ_per_K2_per_mol_of_atoms": 0.86, "density_g_per_cm3": 4.83, "volume_Å3_per_atom": 22.32, "magnetic_order": "none", "dimensions_of_bonding": 3, "is_polar": false, "nearest_neighbours_Å": {"Pd–Al": 2.6, "Ba–Al": 3.33}, "neighbours": {"Ba": "12 Al at 3.33 to 3.61 Å and 5 Pd (2 at 3.43, 2 at 3.69 and 1 at 3.79 Å)", "Pd": "5 Al (4 at 2.60 and 1 at 2.66 Å) and 5 Ba (2 at 3.43, 2 at 3.69 and 1 at 3.79 Å)", "Al1": "1 Pd at 2.66 Å, 4 Al at 2.75 Å and 4 Ba (2 at 3.33 and 2 at 3.41 Å)", "Al2": "2 Pd at 2.60 Å, 6 Al (2 at 2.75 and 4 at 3.09 to 3.47 Å) and 4 Ba (2 at 3.50 and 2 at 3.61 Å)"}, "shortest_distances_of_other_pairs_Å": {"Pd–Pd": 3.88}, "lowest_mixture_of_other_formulas": [{"formula": "BaPd2Al5", "space_group": "Immm", "share_of_atoms": 0.551, "formation_energy_eV_per_atom": -0.636, "structure_is_from": "OQMD"}, {"formula": "BaPdAl2", "space_group": "Cmcm", "share_of_atoms": 0.249, "formation_energy_eV_per_atom": -0.642, "structure_is_by_analogy": true}, {"formula": "Ba21Al40", "space_group": "P31m", "share_of_atoms": 0.2, "formation_energy_eV_per_atom": -0.298, "structure_is_from": "the Materials Project"}], "energy_above_that_mixture_meV_per_atom": 67}, "structure": {"cell": {"a": 6.551, "b": 10.987, "c": 6.203}, "sites": [["Ba", "4c", 0, 0.2385, 0.25], ["Pd", "4c", 0, 0.8939, 0.25], ["Al", "4c", 0, 0.6518, 0.25], ["Al", "8e", 0.2645, 0, 0]], "relaxed_in": "r²SCAN", "before_relaxation": {"source": "a guess, made by putting other elements into a known structure and scaling its cell", "space_group": "Cmcm", "cell": {"a": 6.602, "b": 10.874, "c": 6.318}, "sites": [["Ba", "4c", 0, 0.2397, 0.25], ["Pd", "4c", 0, 0.8942, 0.25], ["Al", "4c", 0, 0.6622, 0.25], ["Al", "8e", 0.256, 0, 0]]}}, "notes_on_the_results": {"notes": ["DFT reaches this structure both by itself and after a learned potential has taken the relaxation's first steps. No distortion of lower symmetry was looked for, except any that an order of spins or orbitals brings, so the crystal may be unstable against one.", "No moments survive from a start with parallel spins."]}, "run_times": {"relaxation_and_ground_state": ["The learned potential PET-MAD, first guess at the structure, which DFT may not use (10 atoms): 13 s on 4 vCPUs (AMD EPYC).", "r²SCAN single point, 5 runs (10 atoms): from 6 s (160 k-points, light settings) to 18 s (384 k-points) on 4 vCPUs (AMD EPYC), summing to 64 s.", "r²SCAN relaxation, 2 runs (10 atoms): 12 s (384 k-points, 4 steps) and 13 s (180 k-points, 8 steps) on 16 vCPUs (AMD EPYC).", "r²SCAN relaxation (10 atoms, 72 k-points, 6 steps): 15 s on 4 vCPUs (AMD EPYC).", "r²SCAN single point with band energies (10 atoms, 192 k-points, bands at 186 k-points): 9 s on 16 vCPUs (AMD EPYC).", "Together these used 15 vCPU-minutes."]}}